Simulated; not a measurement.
{"formula": "Sr3Sc2ZrAs6", "space_group": "C2/m", "property": "band gap", "method": {"name": "HSE06, without phonons or spin–orbit coupling", "program": "dft", "known_error": "In our tests HSE06 closed several narrow gaps, of up to 0.3 eV, and an optical one of 0.75 eV. A zero can also be false where the real crystal has a lower symmetry."}, "structure": {"cell": {"a": 7.027, "b": 12.182, "c": 7.386, "beta": 108.54}, "sites": [["Sr", "2a", 0, 0, 0], ["Sr", "4g", 0, 0.3328, 0], ["Sc", "4h", 0, 0.1666, 0.5], ["Zr", "2d", 0, 0.5, 0.5], ["As", "4i", 0.239, 0, 0.7103], ["As", "8j", 0.2356, 0.3344, 0.7102]], "relaxed_in": "r²SCAN+rVV10", "starting_structure": "a calculated one from the Alexandria database"}, "values": {"band_gap_eV": 0.0}, "ground_state": {"method": "r²SCAN+rVV10", "program": "dft", "energy_above_hull_meV_per_atom": 89, "band_gap_eV": 0.0, "magnetic_order": "none"}, "run_times": {"this_property": ["HSE06 single point with band energies (12 atoms, 4×4×4 k-mesh, bands at 7 k-points): 37 s on 16 vCPUs (AMD EPYC)."]}}